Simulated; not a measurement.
{"formula": "VOIBr2", "space_group": "P-1", "property": "relaxed structure and formation energy", "method": {"name": "r²SCAN+rVV10", "program": "dft", "known_error": "On crystals of molecules or chains in our tests, it missed measured formation enthalpies by 0.07 eV per atom and volumes by 3% on average. Its competing phases and elements may have used any of our builds. Put on one zero, their energies agreed within 0.13 meV per atom in nine of ten, but about one magnetic run in fifty ended in another state."}, "notes": ["The values with spin–orbit coupling rest on a further run, with no atom moved. All the others leave it out.", "The hull is built from a list of measured and predicted phases of these elements, in the same method. Most of those were relaxed by a learned potential and then loosely by DFT, which in a few left the potential's cell as it was.", "In our tests the cohesive energies of 22 transition metals missed by 0.4 eV per atom on average, and a compound carries its elements' errors in proportion.", "A label such as Br1 counts that element's sites, in the structure's order.", "The formation energy is relative to bcc V, O₂ molecules, solid I₂ and solid Br₂.", "Our list of phases has no other structure of this formula, so none was compared."], "caution": "Some of these results are doubtful; see the notes after them.", "structure": {"cell": {"a": 3.851, "b": 7.003, "c": 10.045, "alpha": 83.43, "beta": 80.06, "gamma": 74.4}, "sites": [["V", "2i", 0.2184, 0.4409, 0.2902], ["O", "2i", 0.3722, 0.5565, 0.6988], ["I", "2i", 0.1056, 0.2453, 0.5452], ["Br", "2i", 0.1024, 0.6729, 0.1076], ["Br", "2i", 0.3241, 0.1341, 0.1999]], "relaxed_in": "r²SCAN+rVV10", "before_relaxation": {"source": "a calculated one from the Open Quantum Materials Database", "space_group": "C2/m", "cell": {"a": 14.83, "b": 3.539, "c": 12.329, "beta": 120.67}, "sites": [["V", "4i", 0.1323, 0, 0.2072], ["O", "4i", 0.3855, 0, 0.8212], ["I", "4i", 0.1079, 0, 0.9473], ["Br", "4i", 0.1156, 0, 0.3883], ["Br", "4i", 0.317, 0, 0.302]]}}, "values": {"formation_energy_eV_per_atom": -1.208, "energy_above_hull_meV_per_atom": 108, "cohesive_energy_eV_per_atom": 3.65, "band_gap_eV": 0.48, "gap_is_direct": false, "least_direct_gap_eV": 0.5, "density_g_per_cm3": 4.58, "volume_Å3_per_atom": 25.64, "magnetic_order": "none", "formation_energy_with_spin_orbit_eV_per_atom": -1.206, "band_gap_with_spin_orbit_eV": 0.49, "least_direct_gap_with_spin_orbit_eV": 0.51, "dimensions_of_bonding": 1, "is_polar": false, "nearest_neighbours_Å": {"V–O": 1.6, "V–Br": 2.33, "V–I": 2.79}, "neighbours": {"V": "2 O at 1.60 and 2.25 Å, 2 Br at 2.33 Å and 2 I at 2.79 Å [VO₂Br₂I₂ octahedron, uneven bonds, angles 77 to 104°]", "O": "2 V at 1.60 and 2.25 Å (173° apart)", "I": "2 V at 2.79 Å (103° apart)", "Br1": "1 V at 2.33 Å", "Br2": "1 V at 2.33 Å"}, "shortest_distances_of_other_pairs_Å": {"V–V": 3.85}, "lowest_mixture_of_other_formulas": [{"formula": "VOBr2", "space_group": "Imm2", "share_of_atoms": 0.8, "formation_energy_eV_per_atom": -1.644, "structure_is_by_analogy": true}, {"formula": "I2", "share_of_atoms": 0.2}], "energy_above_that_mixture_meV_per_atom": 108}, "notes_on_the_results": {"notes": ["A learned potential took the first steps in at least one of the crystal's relaxations, and DFT finished the one that gave this structure. No distortion of lower symmetry was looked for, except any that an order of spins or orbitals brings, so the crystal may be unstable against one.", "With a gap as narrow as this crystal's, r²SCAN+rVV10 can put the wrong valley lowest, as it does in Ge.", "The crystal's relaxation began in space group C2/m with 10 atoms in the primitive cell, and didn't keep that symmetry.", "Through its 2 O, 2 I and 2 Br, V shares an edge with 1 V, and corners with 2 V (V–O–V 173°).", "The strongest bonds, judged by their lengths, form chains, and the shortest contact between those is Br–Br at 3.70 Å.", "No lower state came from starting with parallel spins.", "The band gap is indirect, from the zone-boundary point k = (0, 0.5, 0) to a point near k = (0.07, 0.42, 0.5). The least direct gap lies at the zone-boundary point k = (0, 0.5, 0.5). Here k is in the reciprocal axes of the conventional cell.", "In r²SCAN+rVV10, a gap as narrow as this crystal's is often half the real one, or less."]}, "run_times": {"relaxation_and_ground_state": ["The learned potential PET-OMat, first guess at the structure, which DFT may not use (10 atoms): 9 s on 4 vCPUs (AMD EPYC).", "r²SCAN+rVV10 single point, 3 runs (10 atoms): from 16 s (80 k-points, light settings) to 31 s (40 k-points, spin-polarised) on 4 vCPUs (Intel Xeon), summing to 75 s.", "r²SCAN+rVV10 single point, 15 runs (spin-polarised, light settings): from 6 s (20 atoms, 40 k-points) to 81 s (40 atoms, 36 k-points) on 16 vCPUs, summing to 4.8 min.", "r²SCAN+rVV10 relaxation, 14 runs: from 8 s (10 atoms, 81 k-points, spin-polarised, 2 steps) to 14 min (40 atoms, 40 k-points, spin-polarised, 23 steps) on 16 vCPUs, summing to 31 min.", "r²SCAN+rVV10 relaxation (40 atoms, 48 k-points, 2 steps): 66 s on 16 vCPUs (Intel Xeon).", "r²SCAN+rVV10 relaxation, 2 runs (10 atoms, 2 steps): 21 s (84 k-points) and 59 s (180 k-points) on 4 vCPUs (Intel Xeon).", "r²SCAN+rVV10 single point, 5 runs (10 atoms): from 18 s (56 k-points, light settings) to 2.2 min (36 k-points, spin-polarised) on 4 vCPUs (Intel Xeon), summing to 4.8 min.", "r²SCAN+rVV10 single point with band energies, 3 runs (10 atoms, 112 k-points): from 25 s (bands at 15 k-points) to 1.7 min (bands at 287 k-points) on 4 vCPUs (Intel Xeon), summing to 2.8 min.", "r²SCAN+rVV10+SOC single point with band energies (10 atoms, 56 k-points, bands at 15 k-points): 57 s on 4 vCPUs (Intel Xeon).", "Together these used 11 vCPU-hours."]}}